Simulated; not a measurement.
{"formula": "Cu2InGaO4", "space_group": "P-3m1", "property": "point defect", "of": {"defect": "In on Ga's site"}, "method": {"name": "HSE06 supercell at one k-point, with the atoms held where r²SCAN left them after a search in PBEsol, and corrected for its size", "program": "VASP 6.6.1, with our DFT code for the band gap and the permittivities, and pydefect 0.10.1 for the correction"}, "notes": ["Charges from +2 to −2 were calculated, in a supercell of 96 atoms whose images lie 10.9 Å apart. There, at one mean-value k-point, away from Γ, VASP relaxed 14 defect structures with PBEsol, and then, with r²SCAN, the best at each charge that the defect held. A relaxation stops, often at its first step in the second functional, once it is predicted to gain under 4 meV more in the first or 8 meV in the second, and that gain is counted. One that runs out of steps may have up to 50 meV left. The size correction (after Kumagai and Oba) uses a static permittivity of 6.7 to 11.0 by axis.", "VASP then ran HSE06 on one of the defect's structures and on the perfect cell, with the atoms held. Those are the states that were stable in r²SCAN or might become so, and the hybrid hasn't tested any other charge. The valence-band top is the perfect cell's highest level, moved by r²SCAN's step from its k-point to the true top, and the gap of 1.9 eV is HSE06's by our DFT code.", "An electron that might trap itself beside it wasn't sought. Only the nearest neighbours are listed, so longer bonds may be left out.", "The remaining notes are on the crystal's structure and ground state.", "r²SCAN binds monovalent Cu in oxides too weakly against divalent Cu and the metal, by about 0.1 eV for each Cu atom in our test against measurement. So it makes Cu₂O unstable against CuO and Cu, though the real one is stable.", "r²SCAN puts Cu's and Ag's filled d levels too high, so such a compound's gap is typically 0.8 to 1.5 eV too narrow, and can close."], "values": {"host_band_gap_eV": 1.86, "stable_charges": [0], "transition_levels": []}, "structure": {"cell": {"a": 3.132, "c": 11.548}, "sites": [["Cu", "2d", "1/3", "2/3", 0.2584], ["In", "1a", 0, 0, 0], ["Ga", "1b", 0, 0, 0.5], ["O", "2d", "1/3", "2/3", 0.0992], ["O", "2d", "1/3", "2/3", 0.4177]], "relaxed_in": "r²SCAN", "starting_structure": "a calculated one from the Open Quantum Materials Database"}, "ground_state": {"method": "r²SCAN", "program": "our DFT code", "energy_above_hull_meV_per_atom": 66, "magnetic_order": "none"}, "notes_on_the_results": {"notes": ["The defect is neutral at every Fermi level, with no level found in the gap. No positive state was found to be stable in the gap. No negative state was found to be stable in the gap.", "Counting from the valence-band top, the study from r²SCAN's energies, in the same gap, has no level in the gap.", "At a charge of 0, it has 6 O at 2.18 Å, where Ga had 6 O at 2.04 Å."], "on_the_method": {"known_error": "This sort of defect wasn't checked systematically, but donors' levels deeper than 0.1 eV were 0.3 eV from measured ones on average, and anion vacancies' 0.5 eV."}}, "run_times": {"this_property": ["Our DFT code, r²SCAN single point (8 atoms, 144 k-points): 7 s on 4 vCPUs (Intel Xeon Platinum 8488C).", "Our DFT code, HSE06 single point with band energies (8 atoms, 225 k-points, bands at 3 k-points): 48 s on 16 vCPUs (AMD EPYC).", "Our DFT code, r²SCAN single point with band energies (8 atoms, 225 k-points, bands at 4 k-points): 7 s on 4 vCPUs (AMD EPYC).", "Our DFT code, r²SCAN DFPT Γ-point phonons, permittivity and Born charges with their ground state (8 atoms, 225 k-points, further k-points of its own for the field's response): 33 s on 16 vCPUs (AMD EPYC).", "pydefect, finite-size charge corrections, 12 runs: 2 to 3 s each on 4 vCPUs, summing to 27 s.", "Its runs, timed or not, include those on the perfect crystal, and the semilocal search for the defect's structures."]}}